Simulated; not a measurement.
{"property": "core-level binding energies and their shifts (XPS)", "surface": "α-cristobalite SiO₂(101) with 4.9 single silanols per nm²", "species": "Hthd (2,2,6,6-tetramethyl-3,5-heptanedione (enol)), adsorbed whole. No atom of it is within bonding distance of the surface. It accepts 2 hydrogen bonds.", "structure_from": "r²SCAN+rVV10 in our DFT code relaxed it, after a search with a learned potential. It's the lowest structure found in which the adsorbate stays whole, and its reactions, which may lead lower, weren't searched for. In that functional it lies at -1.17 eV from the clean slab and the free adsorbate.", "series": ["Core levels after adsorption of the β-diketones on α-cristobalite SiO₂(101) with 4.9 single silanols per nm², changing the end groups", "Core levels after adsorption of Hthd on hydroxylated crystalline oxides, changing the oxide", "Core levels after adsorption of Hthd on the metals, nitrides and oxides that meet in selective deposition, changing the surface"], "slab": "The slab was cut from the bulk crystal, with two sheets of tetrahedra. Its lowest layers are held at the bulk's places, and their cut bonds are capped with H. Its top was annealed with the learned potential PET-MAD-S 1.6, and r²SCAN+rVV10 then chose among several forms. Here its cell has 66 O, 32 Si, 36 H and 11 C in all, on 1.63 nm², which makes 0.61 of the added species per nm².", "definition": "A binding energy is the energy that takes one electron out of that atom's core shell, with the other electrons relaxed and the nuclei held, as in the main line of an X-ray photoelectron spectrum (XPS). It counts from the clean face's vacuum level, with the substrate's own lines held where they are on the clean face, as spectra are aligned in practice. A measured spectrum counts from the sample's Fermi level, and so lies several eV lower, so it's the distances between the lines here, the substrate's included, that compare with one. A shift is this line less the other, so that a positive one is a higher binding energy. Its initial-state part is the change in the depth of the shell's Kohn–Sham level without a hole, and its final-state part is the rest, which is negative where the hole is better screened. Satellites, multiplets and vibrations are left out.", "method": "Plane-wave PAW DFT in VASP 6.6.1, in r²SCAN, HSE06 and PBEsol, all on that one structure, with a cutoff of 450 eV, real-space projectors, Gaussian smearing of 0.05 eV, the Γ point, and the Coulomb kernel cut off across the vacuum. The PAW files are O, Si_GW, H and C. Each energy is the difference of two self-consistent total energies, with and without the hole (ΔSCF). The hole is spherical and has no spin, and the rest of the core is frozen. The runs have no spin. The electron leaves the slab. Our own classical correction turns the thin slab, with a hole in every cell, into a thick solid with one hole. It treats the hole as a charge in a layered dielectric (after Komsa and Pasquarello, Phys. Rev. Lett. 110, 095505, 2013), whose permittivity is the slab's own answer to a field in r²SCAN. With a hole the bands' fillings are held, with few or no empty bands, so VASP's warnings of too few bands and of their order are expected. The energy is minimised until a step gains under 3 meV, or for at most 16 steps (twice, if those still gain over 30), in PBEsol from the ground state's orbitals, and then in each other functional from the last one's. That aims at the state which grows out of the ground state, though where the hole pulls an empty level down, electrons can drift into it. Charges are Bader's, from critic2, and count the hole's own. They're only a rough guide to a shift, since a hole makes its atom's basin swell, and the border between two atoms of one element moves easily. So a species' gain of Bader electrons overstates what the hole draws from the slab, most of all where its atom is bonded to the surface. A bond here is a distance within about 0.4 Å of the sum of two covalent radii.", "scale": "The calculation gives only differences, so each functional is made to match one measured line of each element, which no shift depends on: O 1s at 539.9 eV in H2O gas (as given by Ozaki et al., 2016); C 1s at 290.84 eV in CH4 gas (as given by Wang and Chong, 2025); Si 2p3/2 at 107.1 eV in SiH4 gas (our estimate from the 107.3 eV that Ozaki et al., 2016 give for Si 2p, which we take for the doublet's centre).", "known_errors": "Our lab check was on OH, water and small molecules on oxides, half of them on TiO₂. r²SCAN missed 14 measured shifts between two lines of one element in one sample by 0.30 eV on average, or 11% of their mean size (HSE06 by 0.31 eV and PBEsol by 0.29 eV), and by 1.1 at most, and had the right sign in 14 of the 14 of 0.2 eV or more. It missed 4 distances between lines of unlike elements by 0.34 eV on average, or 0.16% (HSE06 by 0.26 eV and PBEsol by 0.53 eV), and by 0.5 at most. That met our own marks. It had no case like this one, with such a species on this sort of substrate, so these values' errors may be larger. On the molecules by which we chose the PAW files, r²SCAN's shifts differed on average from those of all-electron PySCF, whose whole core relaxes, by 0.03 eV for O (2%; 8 molecules; 0.05 eV in the final-state part alone), 0.05 eV for C (1%; 10 molecules; 0.03 eV in the final-state part alone) and 0.18 eV for Si (7%; 6 molecules; 0.11 eV in the final-state part alone). In tests on a few insulators and semiconductors, a line moved by 0.03 eV on average and 0.16 at most with the holes twice as far apart, at the same coverage (21 holes, in PBEsol); by 0.03 eV on average and 0.10 at most with a thicker slab (9 holes, in PBEsol); by 0.01 eV on average and 0.08 at most with a finer k-mesh (15 holes, in PBEsol); by 0.03 eV on average and 0.13 at most with a cutoff of 600 eV and exact projectors (9 holes, in r²SCAN). Between our thin slabs of one compound, the distance of the substrate's own lines from each other varies by up to about 0.4 eV (0.7 in SrTiO₃). No shift of a surface species from a free molecule was checked against measurements, and such a one also has the error of the face's vacuum level. The lines are for this coverage, and include the field of the species in the other cells. In three PBEsol tests outside metals, a quarter of the coverage moved a line by 0.14 to 0.37 eV, or 14 to 27% of the species' change to the vacuum level. A line also depends on its structure: bonds 0.02 Å shorter moved one molecule's Hf 4f by 0.22 eV.", "substrate": {"about": "Its own lines are of a hole on one atom near the clean slab's middle, which is only 4 Å under its outermost atoms, moved by their initial-state shifts to the mean of that element's atoms there.", "binding_energy_eV": {"Si 2p3/2": {"r²SCAN": 108.64, "HSE06": 108.69, "PBEsol": 108.4}, "O 1s": {"r²SCAN": 537.97, "HSE06": 537.95, "PBEsol": 537.94}}, "electronic_permittivity_in_the_slab's_middle_in_r²SCAN": 2.2, "change_of_the_vacuum_level_from_the_clean_face's_in_r²SCAN_eV": -0.71}, "lines": [{"line": "O 1s", "atom": "O1", "which_is": "O in Hthd (which has no bond to the surface), bonded to C", "atoms_like_it_with_itself": 1, "bond_lengths_ang": {"C": [1.26]}, "hydrogen_bonds": ["accepted from O, 1.68 Å from the H", "accepted from O, 1.50 Å from the H"], "height_over_the_clean_face's_outermost_heavy_atom_ang": 1.6, "binding_energy_eV": {"r²SCAN": 537.77, "HSE06": 537.72, "PBEsol": 537.84}, "shifts": [{"from": "the substrate's own line", "eV": {"r²SCAN": -0.21, "HSE06": -0.23, "PBEsol": -0.1}, "initial-state_part_in_r²SCAN_eV": 0.44, "final-state_part_in_r²SCAN_eV": -0.65}, {"from": "free Hthd's O bonded to C", "eV": {"r²SCAN": 0.81, "HSE06": 0.79, "PBEsol": 0.76}, "initial-state_part_in_r²SCAN_eV": 1.43, "final-state_part_in_r²SCAN_eV": -0.62}], "in_r²SCAN": {"bader_charge_without_and_with_the_hole_e": [-1.2, -0.72], "species'_gain_of_bader_electrons_with_the_hole": 0.07, "correction_for_the_hole's_images_already_included_eV": 2.26}}, {"line": "C 1s", "atom": "C2", "which_is": "C in Hthd (which has no bond to the surface), bonded to O and 2 C", "atoms_like_it_with_itself": 2, "bond_lengths_ang": {"O": [1.33], "C": [1.37, 1.5]}, "height_over_the_clean_face's_outermost_heavy_atom_ang": 2.2, "binding_energy_eV": {"r²SCAN": 292.71, "HSE06": 292.87, "PBEsol": 292.68}, "shifts": [{"from": "free Hthd's C bonded to O and 2 C (the mean of 2 such atoms, at 292.26 eV in r²SCAN, which lie from 292.21 to 292.31)", "eV": {"r²SCAN": 0.45, "HSE06": 0.42, "PBEsol": 0.41}, "initial-state_part_in_r²SCAN_eV": 1.14, "final-state_part_in_r²SCAN_eV": -0.69}], "in_r²SCAN": {"bader_charge_without_and_with_the_hole_e": [0.44, -0.48], "species'_gain_of_bader_electrons_with_the_hole": 0.06, "range_of_the_like_atoms'_initial-state_shifts_from_this_one_eV": [0.0, 0.07], "correction_for_the_hole's_images_already_included_eV": 2.29}}, {"line": "O 1s", "atom": "O3", "which_is": "O in Hthd (which has no bond to the surface), bonded to H and C", "atoms_like_it_with_itself": 1, "bond_lengths_ang": {"H": [1.03], "C": [1.33]}, "hydrogen_bonds": ["accepted from O, 1.84 Å from the H", "donated to O, 1.50 Å from the H"], "height_over_the_clean_face's_outermost_heavy_atom_ang": 1.7, "binding_energy_eV": {"r²SCAN": 539.05, "HSE06": 539.02, "PBEsol": 539.05}, "shifts": [{"from": "the substrate's own line", "eV": {"r²SCAN": 1.08, "HSE06": 1.07, "PBEsol": 1.1}, "initial-state_part_in_r²SCAN_eV": 1.3, "final-state_part_in_r²SCAN_eV": -0.22}, {"from": "free Hthd's O bonded to H and C", "eV": {"r²SCAN": 0.74, "HSE06": 0.75, "PBEsol": 0.7}, "initial-state_part_in_r²SCAN_eV": 1.38, "final-state_part_in_r²SCAN_eV": -0.64}], "in_r²SCAN": {"bader_charge_without_and_with_the_hole_e": [-1.24, -0.74], "species'_gain_of_bader_electrons_with_the_hole": 0.07, "correction_for_the_hole's_images_already_included_eV": 2.26}}, {"line": "C 1s", "atom": "C4", "which_is": "C in Hthd (which has no bond to the surface), bonded to 3 H and C", "atoms_like_it_with_itself": 6, "bond_lengths_ang": {"H": [1.09, 1.09, 1.09], "C": [1.54]}, "height_over_the_clean_face's_outermost_heavy_atom_ang": 1.6, "binding_energy_eV": {"r²SCAN": 290.27, "HSE06": 290.31, "PBEsol": 290.24}, "shifts": [{"from": "free Hthd's C bonded to 3 H and C (the one at 290.43 eV in r²SCAN, 1.54 Å from its heavy neighbour)", "eV": {"HSE06": -0.16, "PBEsol": -0.2}, "initial-state_part_in_r²SCAN_eV": 0.55, "final-state_part_in_r²SCAN_eV": -0.7}], "in_r²SCAN": {"bader_charge_without_and_with_the_hole_e": [-0.05, -1.11], "species'_gain_of_bader_electrons_with_the_hole": 0.05, "range_of_the_like_atoms'_initial-state_shifts_from_this_one_eV": [-0.16, 0.25], "correction_for_the_hole's_images_already_included_eV": 2.24}}, {"line": "C 1s", "atom": "C5", "which_is": "C in Hthd (which has no bond to the surface), bonded to 4 C", "atoms_like_it_with_itself": 2, "bond_lengths_ang": {"C": [1.52, 1.53, 1.54, 1.54]}, "height_over_the_clean_face's_outermost_heavy_atom_ang": 2.3, "binding_energy_eV": {"r²SCAN": 291.05, "HSE06": 291.15, "PBEsol": 291.13}, "shifts": [{"from": "free Hthd's C bonded to 4 C (the one at 290.72 eV in r²SCAN, 1.53, 1.53, 1.54 and 1.54 Å from its heavy neighbours)", "eV": {"r²SCAN": 0.32, "HSE06": 0.32, "PBEsol": 0.28}, "initial-state_part_in_r²SCAN_eV": 0.88, "final-state_part_in_r²SCAN_eV": -0.56}], "in_r²SCAN": {"bader_charge_without_and_with_the_hole_e": [0.09, -1.01], "species'_gain_of_bader_electrons_with_the_hole": 0.05, "range_of_the_like_atoms'_initial-state_shifts_from_this_one_eV": [0.0, 0.05], "correction_for_the_hole's_images_already_included_eV": 2.3}}, {"line": "C 1s", "atom": "C6", "which_is": "C in Hthd (which has no bond to the surface), bonded to H and 2 C", "atoms_like_it_with_itself": 1, "bond_lengths_ang": {"H": [1.08], "C": [1.37, 1.42]}, "height_over_the_clean_face's_outermost_heavy_atom_ang": 2.4, "binding_energy_eV": {"r²SCAN": 290.2, "HSE06": 290.22, "PBEsol": 290.27}, "shifts": [{"from": "free Hthd's C bonded to H and 2 C", "eV": {"r²SCAN": 0.48, "HSE06": 0.48, "PBEsol": 0.44}, "initial-state_part_in_r²SCAN_eV": 1.03, "final-state_part_in_r²SCAN_eV": -0.55}], "in_r²SCAN": {"bader_charge_without_and_with_the_hole_e": [0.09, -1.28], "species'_gain_of_bader_electrons_with_the_hole": 0.06, "correction_for_the_hole's_images_already_included_eV": 2.29}}], "agreement_of_the_functionals": {"shifts_whose_sign_they_agree_on": 7, "shifts_whose_sign_they_disagree_on": 0, "other_shifts_within_0.1_eV_of_zero_in_one_or_more": 1, "their_mean_span": "0.05 eV, or 10% of the shifts' mean size"}, "clean_face's_top_atoms'_binding_energies_in_r²SCAN_eV": ["O bonded to H and Si, 0.3 Å deep: 538.52", "O bonded to 2 Si, 1.3 Å deep: 538.13", "O bonded to 2 Si, 1.9 Å deep: 538.04", "O bonded to 2 Si, 2.9 Å deep: 537.98"], "structure": {"about": "In Å, with z along the outward normal. The atoms with lines are numbered, and the rest of the species and the slab's nearest atoms follow.", "cell_ang": [[12.857, 0.0, 0.0], [-2.052, 12.692, 0.0], [0.0, 0.0, 23.0]], "atoms": ["O1 0.00 0.00 0.00", "C2 -2.62 0.60 0.64", "O3 -1.88 1.58 0.13", "C4 -1.01 -3.33 0.01", "C5 -0.14 -2.29 0.75", "C6 -2.07 -0.64 0.86", "C 1.29 -2.39 0.24", "C -0.17 -2.57 2.26", "C -0.72 -0.91 0.51", "C -4.05 0.98 0.94", "C -4.04 2.09 2.01", "C -4.86 -0.21 1.43", "C -4.68 1.52 -0.35", "H -2.03 -3.36 0.41", "H -0.57 -4.32 0.12", "H -1.07 -3.09 -1.05", "H 1.93 -1.63 0.69", "H 1.34 -2.27 -0.85", "H 1.70 -3.37 0.47", "H -1.18 -2.54 2.66", "H 0.44 -1.85 2.80", "H 0.24 -3.57 2.44", "H -2.68 -1.42 1.27", "H -0.96 1.15 -0.03", "H -3.46 2.95 1.68", "H -5.06 2.41 2.20", "H -3.61 1.72 2.94", "H -5.89 0.11 1.60", "H -4.89 -1.01 0.69", "H -4.47 -0.61 2.37", "H -5.74 1.71 -0.18", "H -4.61 0.79 -1.16", "H -4.21 2.45 -0.68", "H 1.20 0.01 -1.18", "H -2.11 2.88 -1.15", "O -0.40 -6.12 -1.60", "O -2.14 3.43 -1.96", "O 1.77 0.23 -1.95", "O -7.69 0.48 -1.46", "O -1.41 -4.47 -3.33", "H -3.93 -3.79 -1.48", "O -6.26 2.11 -2.90", "O 2.30 -1.95 -3.42", "O 1.16 -4.31 -2.88", "O -4.12 -2.84 -1.54", "O -5.13 -1.25 -3.33", "O -3.77 2.20 -3.74", "Si 1.50 -0.54 -3.36", "O -2.55 -1.12 -2.87", "Si -0.09 -5.34 -2.99", "H -0.12 -7.05 -1.57", "H 1.66 2.54 -1.49", "Si -2.26 2.63 -3.37", "Si 2.20 -3.50 -3.84", "Si -7.53 1.11 -2.95", "O -1.42 1.24 -3.35", "H -2.73 -6.23 -1.59"]}, "run_times": ["the ground state of a slab in VASP, in PBEsol and then r²SCAN and then HSE06, with its answer to a field (145 atoms): 1,320 s on 16 vCPUs (Intel Xeon).", "a core hole of a slab in VASP, in PBEsol and then r²SCAN and then HSE06, 6 runs (145 atoms): 723 to 953 s each on 16 vCPUs (AMD EPYC, Intel Xeon)."]}